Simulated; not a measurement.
{"formula": "Hf2OsH2", "space_group": "I4/mmm", "property": "optical response and colour of a metal", "method": {"name": "r²SCAN", "program": "dft", "known_error": "In our tests on 21 metals, its reflectance near 633 nm missed the measured one by 4 percentage points in the median, but by 19 to 28 in copper, TiN and AuAl₂, and in an earlier test by 38 in VN."}, "notes": ["The spectrum is that of independent particles, without local fields or spin–orbit coupling. The free electrons' damping isn't calculated, but taken as 0.1 eV. The transitions between bands are smeared by 0.1 eV, and their lifetimes, which would smooth peaks and dips, are left out.", "A reflectance is a flat surface's at normal incidence, and the colour is that of its mirror reflection in daylight. They and ε are means over polarisations. The film is free-standing and has that mean ε, and the sunlight is AM1.5G. The sphere is far smaller than the wavelength, and a value for a range is a mean over photon energy.", "The lowest plasmon is taken as the first energy at which ε₁ rises through zero with an ε₂ under 2, or under 5 if that zero is sharp. The strongest peak of energy loss can lie far higher. Over 8 eV ε₁ often grazes zero, so the plasmon can be many eV wide, and another zero could have counted. Its energy hasn't been tested against measurement."], "values": {"unscreened_plasma_energy_of_free_electrons_eV": 2.72, "polarisation_of_plasmon_and_onset": "none, as they are those of the mean ε", "lowest_plasmon_eV": 16.83, "interband_onset_eV": null, "reflectance_percent": {"450 nm": 42, "550 nm": 44, "633 nm": 44, "650 nm": 44}, "permittivity_at_633_nm": {"ε1": 13, "ε2": 14}, "interband_ε2": {"0.5 eV": 39, "0.75 eV": 27, "1 eV": 17, "1.25 eV": 8.9, "1.5 eV": 9.0, "2 eV": 13, "3 eV": 14, "5 eV": 14}, "colour_CIELAB": {"L*": 72, "a*": -1, "b*": 1, "C*": 2}, "sunlight_absorbed_by_an_opaque_piece_percent": 55, "daylight_through_a_10_nm_film_percent": 28, "width_of_hyperbolic_range_eV": 0.0, "absorption_of_a_small_sphere_in_water_um2_per_um3": {"400 to 700 nm": 8.5, "700 to 1350 nm": 5.1}, "mean_interband_ε2_from_800_to_2500_nm": 19}, "structure": {"cell": {"a": 3.178, "c": 12.065}, "sites": [["Hf", "4e", 0, 0, 0.3618], ["Os", "2a", 0, 0, 0], ["H", "4d", 0, 0.5, 0.25]], "relaxed_in": "r²SCAN", "starting_structure": "a calculated one from the Alexandria database"}, "ground_state": {"method": "r²SCAN", "program": "dft", "energy_above_hull_meV_per_atom": 0, "magnetic_order": "none"}, "notes_on_the_results": {"notes": ["The mean ε₁ first rises through zero at 0.39 eV, but with an ε₂ of 44 that is too damped to count as a plasmon. The lowest zero that is sharp, or has little loss, is the plasmon at 16.83 eV.", "Up to 8 eV, the mean ε₂ of the transitions between bands has local peaks of 40 at 0.5 eV and 18 at 4.4 eV. It is already over 1 at 0.3 eV, the lowest energy that is looked at, so no onset is given. A clear window, in which it stays under 1 just above the plasmon, is looked for only where the plasmon lies under 5 eV.", "At 633 nm, depending on the polarisation, it reflects 42% across c and 47% along c, a contrast of 5 points.", "Between 0.5 and 5 eV, a small sphere of it in water absorbs with its most prominent peak at 1.20 eV, where its cross-section for each volume is 8.7 μm² per μm³ and ε is 1.1 + 9.4i for the polarisation that absorbs most. By 5 eV that cross-section has risen further, to 37. The sphere's plasmon needs ε₁ near −3.5 and a small ε₂.", "From 0.60 eV to 1.16 eV, ε₁ is negative for one polarisation and positive for another, and that is the widest of several such stretches. But to count as hyperbolic it has to be larger in size than ε₂ in both, and no such range is 0.05 eV wide. Within that stretch it comes nearest at 0.80 eV, where ε is −5.2 + 29i across c and 8.4 + 19i along c."]}, "run_times": {"this_property": ["r²SCAN single point with independent-particle optics (5 atoms, 1,125 k-points, 72 bands, k·p interpolation between the k-points): 37 s on 4 vCPUs (Intel Xeon)."]}}